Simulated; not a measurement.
{"formula": "CoPd2Se2", "space_group": "Ibam", "property": "altermagnetism and spin splitting", "method": {"name": "r²SCAN", "program": "dft", "known_error": "Its classing of a given order agreed with a second analysis for all 137 antiferromagnets in our tests, so it is as sure as the calculated order and structure."}, "notes": ["In the calculated order, spins are opposed in half of the Co–Co pairs at 2.50 Å. The real crystal's pattern can be another.", "The remaining notes are on the crystal's structure and ground state.", "r²SCAN can give a metal moments that are too large, or that the real one lacks, and can choose the wrong order.", "r²SCAN puts the magnetic metals Cr, Fe and Co too low in energy beside many of their compounds, so this crystal's energy above the hull may be too high."], "caution": "The crystal's structure or ground state is in some doubt; see the notes after the results.", "values": {"is_altermagnet": false, "largest_spin_moment_within_a_sphere_μB": 1.02}, "structure": {"cell": {"a": 6.035, "b": 10.614, "c": 5}, "sites": [["Co", "4a", 0, 0, 0.25], ["Pd", "8j", 0.122, 0.3868, 0], ["Se", "8j", 0.2121, 0.141, 0]], "relaxed_in": "r²SCAN", "starting_structure": "a calculated one from the Materials Project"}, "ground_state": {"method": "r²SCAN", "program": "dft", "energy_above_hull_meV_per_atom": 62, "magnetic_order": "antiferromagnetic"}, "notes_on_the_results": {"notes": ["It isn't an altermagnet, since a translation takes one spin's atoms to the other's, which makes the two spins' bands the same at every k-point. None of the orders that were searched is one.", "The remaining notes are on the crystal's structure and ground state.", "A non-collinear magnetic order, of which none was calculated, is likely to be lower.", "In its magnetic order, a distortion shifts atoms by up to 0.01 Å, which is averaged out in the structure that is given."]}}